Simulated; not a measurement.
{"compound": "Rh(C12H21Si)(C5H11Si)2", "formula": "C22H43RhSi3", "g_per_mol": 494.7, "ligands_with_charges_guessed_from_their_bond_lengths": {"C12H21Si": "Cc1c(C)c([Si](C)(C)C)[c-](C)c1C, bound by 5 C", "C5H11Si": "[CH-]=C[Si](C)(C)C, bound by 2 C"}, "crystal": "The start is a measured structure (at 173 K, Esqueda et al., 2010, doi:10.1021/om100412q; COD 4066350). As it's used here, it's in P2_12_12_1 and is made of molecules, with 4 C22H43RhSi3 in a primitive cell.", "method": "Plane-wave PAW DFT in VASP 6.6.1, at 520 eV, without spin–orbit coupling. rev-vdW-DF2 relaxed the crystal, with its cell and in its starting symmetry unless a mode at Γ proved clearly unstable, and the free molecule. r²SCAN-D4, r²SCAN+rVV10 and, in all but the dearest crystals, PBE0-D4 are single points on those structures. The compound is taken to stay this crystal and to evaporate whole: melting, other crystal forms, the loss of a ligand and decomposition weren't calculated, so a value doesn't show that it can be sublimed. Each molecule is in a cube that keeps it over 9 Å from its images, with a dipole correction. The crystal's k-mesh is 2×2×1 for its energies, in a primitive cell of 9.9×12.7×20.4 Å, and repeats over at least 10.5 Å for its relaxation. PBE0's exact exchange is cut off at 7 Å in both phases. No larger or smaller molecule was tried in the vapour. Its vibrations weren't calculated, so it has no vapour pressure, and the crystal's stability is untested.", "known_errors": ["In a check against measurements, rev-vdW-DF2 met our marks for enthalpies and temperatures, but missed our mark for changes between like compounds. They're mostly halides, carbonyls, cyclopentadienyls and β-diketonates, with no amide or alkoxide. Some vibrations, single points and gases' shapes were redone after its first scores.", "On 69 measured crystals the enthalpy's mean error was 13% in rev-vdW-DF2, 13% in r²SCAN-D4, 19% in r²SCAN+rVV10 and 11% in PBE0-D4, with biases of +8%, +3%, +17% and +3%. Part of that is the measurements', as two of one compound differ by 13% on average, in the 39 that have several. In rev-vdW-DF2 the change between 92 like pairs was off by 14 kJ/mol (81% of its mean size), with the right sign in 40 of the 53 changes of 10 kJ/mol or more.", "On 29, the kelvins at which a measured pressure is reached were off by 8%, 12%, 8% and 12%, in that order of methods, and the pressures by a mean 1.0, 1.6, 1.0 and 1.7 powers of ten. For the 16 metal-organics, hypothetical packings included, log10 of the calculated pressure over the measured one averaged +1.2, +1.9, +0.1 and +2.4, and 9 M(acac)3's entropies of sublimation were 12 to 20% too high, which r²SCAN+rVV10's high enthalpies offset.", "Hypothetical packings were off by 24% in 25 enthalpies and 15% in 6 temperatures, in rev-vdW-DF2. The worst temperature, ZrBr4's, was off by -44%.", "A second DFT program, our DFT code, repeated 44 early crystals' static energies on the same structures. It differed by a mean 1.5% in r²SCAN+rVV10, but was always lower in rev-vdW-DF2: by 4 to 7% for compounds with carbon, and by up to 18% for halides.", "In small crystals, 680 eV (six tested) or finer grids (five) moved the static energies by 0.6% at most. Another 3 Å on the least vacuum and the mesh's least repeat (eleven) moved them by up to 0.3%, or 2% in SbI3. A larger cell for the vibrations moved six crystals' entropies by up to 1.6%, and their lowest optical modes by up to 7%, but in 39 whose first cell had forces of over 0.04 eV/Å it moved the entropy by up to 6%, and in 17 of those a low mode by 10 to 58%. ", "For a random 30 early molecules of over 35 atoms, a longer search of the gas's shapes, from another seed, gained at most 0.6 kJ/mol (0.3% of the static energy). "], "spin": {"net_unpaired_electrons": "2", "about": "The lowest that was found in r²SCAN, for the molecule in its starting shape. It's held in both phases, with the crystal's molecules parallel.", "others_in_kJ_per_mol_above_it": {"0": 123}}, "sublimation": [{"change": "Rh(C12H21Si)(C5H11Si)2, crystal → Rh(C12H21Si)(C5H11Si)2, gas", "static_energy_kJ_per_mol": {"rev-vdW-DF2": 134.0, "r²SCAN-D4": 118.6, "r²SCAN+rVV10": 137.3, "PBE0-D4": 116.3, "range": "21.0 kJ/mol, 17% of their mean size"}, "enthalpy_at_298_K_kJ_per_mol_guessed_as_2RT_less": {"rev-vdW-DF2": 129.0, "r²SCAN-D4": 113.7, "r²SCAN+rVV10": 132.3, "PBE0-D4": 111.4, "range": "20.9 kJ/mol, 17% of their mean size"}}], "parts_of_the_first_static_energy_kJ_per_mol": {"parting_the_rigid_molecules_in_rev-vdW-DF2": 151.8, "their_relaxing_in_the_gas_in_rev-vdW-DF2": -17.8, "the_D4_term_of_r²SCAN-D4": 94.2, "the_D4_term_of_PBE0-D4": 150.8}, "in_rev-vdW-DF2": {"mean_bonds_Å": {"measured": {"Rh–C": 2.199}, "relaxed_crystal": {"Rh–C": 2.207}, "gas": {"Rh–C": 2.209}}, "crystal": {"density_g_per_cm3": 1.287, "short_contacts_between_molecules_Å": {"C···H": 2.5, "H···H": 2.18, "Si···H": 3.27}, "space_group": "P2_12_12_1", "hall_symbol": "P 2ac 2ab", "cell_Å_and_degrees": [9.871, 12.704, 20.362, 90.0, 90.0, 90.0], "fractional_sites": "Rh 0.3902 0.5997 0.7532; Si 0.6968 0.5687 0.6571; Si 0.5543 0.6496 0.9044; Si 0.2239 0.6776 0.5966; C 0.5394 0.4922 0.7686; C 0.5180 0.7258 0.7647; C 0.1766 0.4114 0.8138; C 0.1325 0.6473 0.8637; C 0.2269 0.4186 0.6617; C 0.1718 0.8016 0.7470; C 0.6523 0.6873 0.6059; C 0.8345 0.6027 0.7174; C 0.7601 0.4657 0.5969; C 0.7425 0.6258 0.8980; C 0.5296 0.7517 0.9709; C 0.4601 0.5292 0.9324; C 0.3064 0.8114 0.5934; C 0.3166 0.5853 0.5395; C 0.0452 0.6933 0.5654; C 0.1903 0.5093 0.7736; C 0.1758 0.6141 0.7966; C 0.2194 0.5146 0.7043; C 0.1917 0.6851 0.7410; C 0.5462 0.5086 0.7006; C 0.4725 0.7055 0.8283; C 0.2148 0.6245 0.6826; H 0.6222 0.5002 0.8040; H 0.5078 0.7991 0.7362; H 0.2087 0.4245 0.8649; H 0.2386 0.3468 0.7940; H 0.0704 0.3837 0.8148; H 0.0243 0.6697 0.8631; H 0.1896 0.7160 0.8817; H 0.1437 0.5835 0.8998; H 0.2666 0.3504 0.6890; H 0.2910 0.4302 0.6183; H 0.1243 0.3978 0.6438; H 0.2564 0.8401 0.7731; H 0.0783 0.8189 0.7748; H 0.1633 0.8397 0.6988; H 0.5832 0.6653 0.5657; H 0.7451 0.7197 0.5834; H 0.6037 0.7498 0.6348; H 0.7983 0.6622 0.7527; H 0.9240 0.6348 0.6919; H 0.8679 0.5331 0.7454; H 0.8152 0.4013 0.6215; H 0.8286 0.5009 0.5603; H 0.6743 0.4306 0.5699; H 0.7718 0.5690 0.8598; H 0.7804 0.5963 0.9455; H 0.7953 0.7004 0.8874; H 0.5788 0.8274 0.9592; H 0.5730 0.7230 0.0176; H 0.4210 0.7673 0.9795; H 0.3534 0.5506 0.9409; H 0.4621 0.4657 0.8957; H 0.5014 0.4988 0.9790; H 0.2325 0.8751 0.6016; H 0.3502 0.8242 0.5442; H 0.3883 0.8202 0.6297; H 0.4137 0.5582 0.5600; H 0.2549 0.5159 0.5274; H 0.3381 0.6269 0.4930; H 0.9878 0.6193 0.5696; H 0.0455 0.7172 0.5134; H 0.9906 0.7541 0.5937; H 0.4851 0.4566 0.6689; H 0.3893 0.7586 0.8449"}, "gas": {"Rh(C12H21Si)(C5H11Si)2": {"search": "The learned potential OrbMol-v2 relaxed 56 shaken starts, with any groups turned, and no other isomer tried. DFT relaxed the shape that it has in the crystal's start, and the potential's lowest. The first ended lower, by 0.8 kJ/mol. One ring was then turned halfway to its next atom and it was relaxed again, which gained under 0.3 kJ/mol, if anything.", "ligand_atoms_at_bonding_distance": "Rh has 9 C", "dipole_D_in_r²SCAN": 2.21, "structure_Å": "Rh 0.383 0.111 -0.004; Si -2.261 -0.353 2.581; Si 2.277 -2.905 0.809; Si -2.163 1.632 -2.202; C 0.591 0.060 2.020; C -0.326 -1.800 -0.059; C 2.782 2.532 0.251; C 3.194 0.260 -1.962; C -0.205 3.419 0.205; C 0.393 -0.359 -3.304; C -3.521 -0.847 1.271; C -1.793 -1.866 3.600; C -3.068 0.921 3.718; C 1.449 -3.701 2.301; C 3.015 -4.270 -0.265; C 3.669 -1.763 1.364; C -2.867 -0.081 -2.544; C -3.274 2.497 -0.947; C -2.197 2.653 -3.789; C 1.721 1.910 -0.599; C 1.894 0.878 -1.557; C 0.325 2.271 -0.598; C 0.602 0.616 -2.180; C -0.726 0.501 1.877; C 1.041 -1.982 -0.279; C -0.378 1.510 -1.623; H 0.929 -0.807 2.598; H -0.902 -2.251 0.757; H 3.663 1.880 0.337; H 2.417 2.725 1.271; H 3.118 3.496 -0.172; H 3.603 0.776 -2.849; H 3.088 -0.802 -2.224; H 3.942 0.335 -1.160; H 0.321 3.512 1.167; H -1.278 3.330 0.408; H -0.048 4.365 -0.343; H -0.224 -1.218 -2.995; H 1.350 -0.748 -3.678; H -0.116 0.125 -4.153; H -3.886 0.027 0.710; H -4.393 -1.319 1.754; H -3.106 -1.559 0.542; H -1.388 -2.682 2.983; H -2.683 -2.255 4.123; H -1.039 -1.616 4.363; H -2.384 1.225 4.526; H -3.983 0.518 4.181; H -3.349 1.828 3.158; H 1.081 -2.966 3.031; H 2.169 -4.355 2.821; H 0.594 -4.325 1.993; H 2.240 -4.977 -0.601; H 3.778 -4.842 0.287; H 3.497 -3.852 -1.164; H 4.253 -1.414 0.497; H 3.278 -0.875 1.884; H 4.362 -2.289 2.041; H -2.534 -0.480 -3.514; H -3.969 -0.037 -2.565; H -2.563 -0.793 -1.761; H -3.181 2.072 0.064; H -3.076 3.578 -0.888; H -4.323 2.373 -1.263; H -1.819 3.673 -3.612; H -3.223 2.738 -4.183; H -1.574 2.200 -4.577; H -0.891 1.584 1.762; H 1.390 -1.921 -1.325"}}}, "run_times": ["r²SCAN single point on a molecule, to choose its spin, in VASP, 2 runs (69 atoms): 118 to 141 s each on 32 vCPUs (AMD EPYC).", "rev-vdW-DF2 relaxation of a crystal and its cell in VASP (276 atoms): 9,741 s on 32 vCPUs (AMD EPYC).", "single points on a crystal, up to r²SCAN+rVV10, in VASP (276 atoms): 1,995 s on 32 vCPUs (AMD EPYC).", "single points on a crystal, up to PBE0, in VASP (276 atoms): 14,324 s on 32 vCPUs (AMD EPYC).", "rev-vdW-DF2 single point on a molecule in its crystal's shape, in VASP (69 atoms): 2,630 s on 32 vCPUs (AMD EPYC).", "a search of a molecule's shapes, with the learned potential OrbMol-v2 (69 atoms): 340 s on 8 vCPUs (Intel Xeon).", "rev-vdW-DF2 relaxation of a molecule in VASP, 3 runs (69 atoms): 2,077 to 2,776 s each on 32 vCPUs (AMD EPYC).", "single points on a molecule, up to r²SCAN+rVV10, in VASP (69 atoms): 4,053 s on 32 vCPUs (AMD EPYC).", "single points on a molecule, up to PBE0, in VASP (69 atoms): 5,940 s on 32 vCPUs (AMD EPYC)."]}